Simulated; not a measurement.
{"reaction": "Sn(CF3)Cl3 → Sn(CF3)Cl2 + Cl", "what": "Loss of Cl from trichloro(trifluoromethyl)tin as a radical, in the gas", "ligands": {"CF3": "trifluoromethyl"}, "about": "Each species is calculated as one uncharged molecule in vacuum, in its lowest form found, whatever its form in a real solid, liquid or vapour. Molecules are chosen to fill series, and some have never been made.", "series": ["Loss of Cl from M(CF3)Cl3 as a radical, in the gas", "Loss of X from Sn(CF3)X3 as a radical, in the gas", "Loss of Cl from SnCl3Z as a radical, in the gas"], "method": {"program": "The DFT code, in Gaussian basis sets, with all electrons and scalar relativity (X2C).", "structures": "Shapes, conformers and spins were searched with the learned potential OrbMol-v2. The lowest few of each spin were then relaxed in PBE0-D3(BJ), which also gave the harmonic vibrations. That used x2c-TZVPPall on C and H, and the energies' basis on other atoms.", "energies": "Single points on those structures, each with a search for lower electronic states, in x2c-TZVPPall (quadruple zeta from K on) with added diffuse functions, and with no counterpoise correction. Open shells are unrestricted, and so is a singlet where that lowers it. Each species has the spin that is lowest in ωB97M-V, which is the main method. ωB97M(2) is a double hybrid.", "CCSD(T)": "On restricted Hartree–Fock orbitals, in x2c-TZVPPall, plus MP2's change on going to x2c-QZVPPall with added diffuse functions. Hf to Hg instead have cc-pwCVTZ-PP and cc-pwCVQZ-PP, with core potentials. The valence is correlated, with any shells just under it, and the rest is frozen. It isn't extrapolated to a complete basis.", "thermal_terms": "An ideal gas at 1 bar, of rigid rotors with PBE0-D3(BJ)'s unscaled harmonic vibrations. The entropy of modes under about 100 cm⁻¹ is damped by Grimme's formula. Only one conformer counts, so entropies and free energies of floppy molecules are rough. All the methods share these terms, and the spin–orbit shift.", "charges_and_bond_orders": "Intrinsic charges and spin populations come from the DFT code's own form of intrinsic atomic orbitals, and bond orders are Wiberg–Mayer indices in similar orbitals.", "spin_orbit_coupling": "Its shift is that of self-consistent two-component PBE0, in a triple-zeta basis with spin–orbit core potentials on heavy atoms. A light degenerate radical has its first-order lowering instead, and a free F, Cl or Br atom has its hydride's shift plus that lowering (an atom's from the DFT code's built-in PBE atom)."}, "check_against_measurements": "On 36 measured main-group bond enthalpies (nearly all to H, halogens or alkyls, and none of them to Ga or In), ωB97M-V is off by a mean of 10 kJ/mol (3.1%), and passes the marks that were set beforehand. Its changes between like molecules are 18% off, and 40 of the 40 clear ones have the right sign. The other methods' mean errors are PBE0-D3(BJ) 4.7% on 39, r²SCAN-D4 5.4% on 39, ωB97M(2) 3.3%, CCSD(T) 3.3% on 38. Cases that the two ωB97M functionals were probably fitted to don't count for those.", "check_of_the_search": "Of 139 random reactions that were searched again, with 2.5 times the effort and other random starts, 0 of 263 species and 2 of 32 saddles came out over 4 kJ/mol lower. The largest fall in a barrier was 41 kJ/mol (13%). The reaction enthalpies moved by a mean of 0.1 kJ/mol (0.04%). That leaves out 1 whose repeat hadn't ended.", "products_less_reactants": {"enthalpy_at_298_K_kJ_per_mol": {"ωB97M-V": 355.9, "PBE0-D3(BJ)": 348.2, "r²SCAN-D4": 345.1, "ωB97M(2)": 359.0, "CCSD(T)": 353.0}, "agreement": "The 5 values agree on its sign. They span 14 kJ/mol, or 4% of ωB97M-V's.", "its_parts_kJ_per_mol": {"ωB97M-V electronic energy": 362.6, "spin–orbit shift": -3.9, "PBE0-D3(BJ) zero-point energy": -4.9, "heating to 298 K": 2.1}, "PBE0-D3(BJ)_entropy_at_298_K_J_per_mol_K": 148, "ωB97M-V_Gibbs_energy_at_1_bar_kJ_per_mol": {"298 K": 312, "500 K": 281, "700 K": 251}, "D3(BJ)_dispersion's_part_of_PBE0's_value_kJ_per_mol": 6.5}, "the_broken_bond_in_PBE0-D3(BJ)": {"ligand": "Cl", "distances_Å": {"Sn–Cl": 2.296}, "bond_order": 0.86, "relaxed_force_constant_N_per_m": 246, "ligand's_intrinsic_charge_e": -0.34, "ligand's_Bader_charge_e": -0.53, "electronic_energy_to_part_the_unrelaxed_fragments_kJ_per_mol": 361, "their_relaxation_afterwards_kJ_per_mol": {"the rest": -7, "the ligand": 0}}, "ceilings_on_the_rate": {"method": "A rough ceiling, as no path was searched: the equilibrium constant, times the rate at which the two products would rejoin if every collision of hard spheres 5 Å across did so, and at most kT/h. A barrier to rejoining, a change of spin or the need to line up makes the real rate lower, perhaps by powers of ten. It's the forward rate alone, in the high-pressure limit, so a small molecule at a reactor's pressure can be far slower, and a surface far faster. The rates aren't checked against measurements, and an error of 10 kJ/mol changes one 8-fold at 300 °C. The methods share their entropies, whose error can be tenfold too, and isn't in the spread.", "200 °C": {"log10_of_the_rate_per_s": {"ωB97M-V": -21.7, "PBE0-D3(BJ)": -20.8, "r²SCAN-D4": -20.5, "ωB97M(2)": -22.0, "CCSD(T)": -21.3}, "spread_across_methods_in_powers_of_ten": 1.5, "in_ωB97M-V": {"set_by": "the products' parting", "ΔH_kJ_per_mol": 356, "log10_of_the_prefactor_of_exp(−ΔH/RT)_per_s": 17.6}}, "300 °C": {"log10_of_the_rate_per_s": {"ωB97M-V": -14.8, "PBE0-D3(BJ)": -14.1, "r²SCAN-D4": -13.8, "ωB97M(2)": -15.1, "CCSD(T)": -14.6}, "spread_across_methods_in_powers_of_ten": 1.3, "in_ωB97M-V": {"set_by": "the products' parting", "ΔH_kJ_per_mol": 356, "log10_of_the_prefactor_of_exp(−ΔH/RT)_per_s": 17.6}}, "400 °C": {"log10_of_the_rate_per_s": {"ωB97M-V": -10.0, "PBE0-D3(BJ)": -9.4, "r²SCAN-D4": -9.2, "ωB97M(2)": -10.2, "CCSD(T)": -9.8}, "spread_across_methods_in_powers_of_ten": 1.1, "in_ωB97M-V": {"set_by": "the products' parting", "ΔH_kJ_per_mol": 356, "log10_of_the_prefactor_of_exp(−ΔH/RT)_per_s": 17.6}}}, "species": [{"species": "Sn(CF3)Cl3", "name": "trichloro(trifluoromethyl)tin", "formula": "CCl3F3Sn", "spin": "singlet", "starts_relaxed": {"by the learned potential": 16, "by DFT, until clearly higher": 4}, "in_PBE0-D3(BJ)": {"bonds_to_the_centre": [{"ligand": "CF3", "count": 1, "distances_Å": {"Sn–C": 2.21}, "bond_order": 0.72, "relaxed_force_constant_N_per_m": 185, "ligand's_intrinsic_charge_e": -0.21}, {"ligand": "Cl", "count": 3, "distances_Å": {"Sn–Cl": 2.296}, "bond_order": 0.86, "relaxed_force_constant_N_per_m": 246, "ligand's_intrinsic_charge_e": -0.34}], "angles_degrees": {"C–Sn–Cl": [110], "Cl–Sn–Cl": [109]}, "centre's_charge_e": {"intrinsic": 1.22, "Bader": 1.95}, "dipole_moment_D": 0.21, "highest_filled_level_eV": -9.44, "orbital_gap_eV": 6.64, "zero_point_energy_kJ_per_mol": 45.4, "entropy_at_298_K_J_per_mol_K": 432, "strongest_harmonic_infrared_bands_[cm⁻¹,km/mol]": [[111, 19], [377, 33], [399, 130], [1136, 401], [1171, 376]], "atoms_Å": "Sn 0.000 0.000 0.000; F -2.339 -0.172 1.803; C -1.365 0.712 1.586; F -0.706 0.892 2.731; F -1.925 1.871 1.243; Cl 1.665 1.543 -0.342; Cl 0.941 -1.998 0.626; Cl -1.168 -0.296 -1.954"}}, {"species": "Sn(CF3)Cl2", "name": "dichloro(trifluoromethyl)tin", "formula": "CCl2F3Sn", "spin": "doublet", "⟨S²⟩_in_ωB97M-V": 0.757, "starts_relaxed": {"by the learned potential": 24, "by DFT, until clearly higher": 5}, "in_PBE0-D3(BJ)": {"bonds_to_the_centre": [{"ligand": "CF3", "count": 1, "distances_Å": {"Sn–C": 2.277}, "bond_order": 0.71, "relaxed_force_constant_N_per_m": 124, "ligand's_intrinsic_charge_e": -0.19}, {"ligand": "Cl", "count": 2, "distances_Å": {"Sn–Cl": 2.333}, "bond_order": 0.9, "relaxed_force_constant_N_per_m": 211, "ligand's_intrinsic_charge_e": -0.35}], "angles_degrees": {"C–Sn–Cl": [105], "Cl–Sn–Cl": [106]}, "centre's_charge_e": {"intrinsic": 0.89, "Bader": 1.43}, "centre's_intrinsic_spin_population": 0.58, "dipole_moment_D": 2.17, "highest_filled_level_eV": -7.56, "orbital_gap_eV": 2.71, "zero_point_energy_kJ_per_mol": 40.6, "entropy_at_298_K_J_per_mol_K": 414, "strongest_harmonic_infrared_bands_[cm⁻¹,km/mol]": [[223, 6], [364, 123], [722, 41], [1065, 567], [1175, 413]], "atoms_Å": "Sn 0.000 0.000 0.000; F -2.361 -0.194 1.867; C -1.347 0.658 1.714; F -0.663 0.705 2.855; F -1.851 1.869 1.476; Cl 1.770 1.520 0.020; Cl 0.891 -2.041 0.696"}}, {"species": "Cl", "name": "chlorine atom", "formula": "Cl", "smiles": "[Cl]", "spin": "doublet", "⟨S²⟩_in_ωB97M-V": 0.752}], "run_times": ["search over shapes, conformers and spins, with the learned potential OrbMol-v2, 2 runs (7 to 8 atoms): 32 to 38 s each on 4 vCPUs (AMD EPYC).", "PBE0-D3(BJ) relaxations and vibrations, in the DFT code, 3 runs (1 to 8 atoms): 5 to 1,333 s each on 4 vCPUs (AMD EPYC, Intel Xeon).", "single points in four functionals, with PBE0's charges and bond orders, in the DFT code, 3 runs (1 to 8 atoms): 7 to 130 s each on 4 vCPUs (AMD EPYC, Intel Xeon).", "PBE0 single points without and with spin–orbit coupling, in the DFT code, 3 runs (2 to 8 atoms): 3 to 57 s each on 4 vCPUs (AMD EPYC).", "CCSD(T) in a triple-zeta basis, and MP2 in a quadruple-zeta one, in the DFT code, 2 runs (7 to 8 atoms): 121 to 374 s each on 16 vCPUs (AMD EPYC).", "CCSD(T) in a triple-zeta basis, and MP2 in a quadruple-zeta one, in the DFT code (1 atoms): 4 s on 4 vCPUs (AMD EPYC).", "PBE0-D3(BJ) single points of the two unrelaxed fragments, in the DFT code (7 atoms): 10 s on 4 vCPUs (AMD EPYC)."]}